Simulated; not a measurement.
{"formula": "MgHfO3", "space_group": "R3c", "property": "effective masses", "method": {"name": "r²SCAN without spin–orbit coupling or phonons, as the bare bands' conductivity masses, averaged over each edge's carriers at 300 K", "program": "The DFT code and BoltzTraP2 26.3.1"}, "notes": ["A carrier's mass is the harmonic mean over directions.", "The distance to the next band is the least at one k-point, among the states within 0.1 eV of the edge.", "Coordinates of k are in the reciprocal axes of the conventional cell.", "The remaining notes are on the crystal's structure and ground state.", "The gap in r²SCAN is typically 20 to 30% too narrow, by our tests."], "caution": "Some of these results are doubtful; see the notes after them.", "values": {"electron_mass_mₑ": 2.1, "electron_masses_by_direction_mₑ": {"in the ab plane": 1.8, "along c": 3.0}, "electron_density_of_states_mass_mₑ": 8.4, "effective_density_of_conduction_states_at_300_K_per_cm3": 6.1e+20, "conduction_bottom_at": "Γ", "distance_to_the_next_conduction_band_eV": 0.0, "hole_mass_mₑ": 3.3, "hole_masses_by_direction_mₑ": {"in the ab plane": 3.1, "along c": 3.6}, "hole_density_of_states_mass_mₑ": 7.6, "effective_density_of_valence_states_at_300_K_per_cm3": 5.3e+20, "valence_top_at": "near k = (0.01, 0.04, 0.37)", "distance_to_the_next_valence_band_eV": 0.0}, "structure": {"cell": {"a": 5.263, "c": 14.209}, "sites": [["Mg", "6a", 0, 0, 0], ["Hf", "6a", 0, 0, 0.2107], ["O", "18b", 0.0346, 0.3617, 0.2741]], "relaxed_in": "r²SCAN", "starting_structure": "a calculated one, made by putting other elements into a structure from the Materials Project or the Crystallography Open Database and relaxing it with the learned potential PET-OMat"}, "ground_state": {"method": "r²SCAN", "program": "dft", "energy_above_hull_meV_per_atom": 32, "magnetic_order": "none"}, "notes_on_the_results": {"notes": ["With spin–orbit coupling the conduction bottom is at a point near k = (0.33, 0.33, 0), so the electrons' masses may differ from these."], "on_the_method": {"known_error": "We have no test on bands as narrow as its holes', whose masses depend strongly on the functional, and whose real carriers often hop as small polarons, while in our tests the electrons' masses of 12 semiconductors were 8% off HSE06's."}}, "run_times": {"this_property": ["r²SCAN single point with band energies, 3 runs (10 atoms, 108 k-points): from 7 s (bands at 1 k-point) to 17 s (bands at 55 k-points) on 4 vCPUs (AMD EPYC), summing to 35 s.", "r²SCAN single point with band energies, 4 runs (10 atoms, 108 k-points): from 7 s (bands at 262 k-points) to 28 s (bands at 320 k-points) on 16 vCPUs, summing to 63 s.", "BoltzTraP2, band interpolation and Boltzmann transport (10 atoms, 6 bands, 585 irreducible k-points): 33 s on 4 vCPUs (AMD EPYC).", "Together these used 21 vCPU-minutes."]}}